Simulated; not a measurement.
{"formula": "C18H17IO3", "space_group": "P2_1", "property": "orbital make-up of the electronic states", "method": {"name": "r²SCAN+rVV10, with Löwdin's projections of the states", "program": "our DFT code", "known_error": "In our tests on 61 crystals, our DFT code and VASP agreed within 0.05 eV on a centre and 1 point on a share nine times in ten, but another choice of orbitals often changes a share by 10 to 60% of itself, and typically moves a centre by 0.1 eV, or by 0.3 for an early metal's d and 0.7 for a metal's p."}, "notes": ["Our DFT code projects the states on free atoms' orbitals, made orthogonal by Löwdin's method, and our own script averages over energy, so counts and shares are approximate.", "A shell's centre is the mean energy of the middle 80% of its filled states, over all its element's atoms, and its marks are the means around their 10% and 90% points. Its count includes its share of the bonds, so a formally empty shell has one too.", "Energies are from the valence-band top, and states are counted down to −12 eV. A shell may have gaps between its marks, so its centre is a mean and needn't be a level. Weight in a distant band can pull a mark far out, and the centre too.", "The shares of the highest filled and the lowest empty state are means over any states that are degenerate with them. Those within 0.3 eV can differ, since a flatter band nearby can outweigh that state.", "The rest of the states lies in shells that aren't named, such as most elements' outer s, or in no orbital, as between the atoms.", "These states are calculated without spin–orbit coupling, which would split I 5p."], "caution": "Some of these results are doubtful; see the notes after them.", "values": {"filled_shells": {"C 2p": {"electrons_per_atom": 2.7, "centre_eV": -5.66, "lower_mark_eV": -9.9, "upper_mark_eV": -2.1}, "H 1s": {"electrons_per_atom": 0.7, "centre_eV": -6.17, "lower_mark_eV": -10.3, "upper_mark_eV": -3.6}, "O 2p": {"electrons_per_atom": 4.5, "centre_eV": -5.03, "lower_mark_eV": -9.1, "upper_mark_eV": -1.5}, "I 5p": {"electrons_per_atom": 5.0, "centre_eV": -2.53, "lower_mark_eV": -5.2, "upper_mark_eV": -1.4}}, "shares_within_0.3_eV_of_the_valence_band_top_percent": {"C 2p": 61, "O 2p": 30, "I 5p": 5, "H 1s": 2, "the rest": 2}, "shares_within_0.3_eV_of_the_conduction_band_bottom_percent": {"C 2p": 75, "O 2p": 17, "H 1s": 2, "I 5p": 1, "the rest": 5}, "shares_of_the_highest_filled_state_percent": {"C 2p": 62, "O 2p": 29, "I 5p": 5, "H 1s": 2, "the rest": 2}, "shares_of_the_lowest_empty_state_percent": {"C 2p": 75, "O 2p": 17, "H 1s": 2, "I 5p": 1, "the rest": 5}}, "structure": {"cell": {"a": 9.571, "b": 6.902, "c": 11.591, "beta": 92.21}, "sites": [["C", "2a", 0.0096, 0.005, 0.1281], ["C", "2a", 0.0172, 0.3462, 0.8011], ["C", "2a", 0.0349, 0.5048, 0.2655], ["C", "2a", 0.0625, 0.6761, 0.1905], ["C", "2a", 0.0596, 0.2351, 0.5338], ["C", "2a", 0.1157, 0.9983, 0.0506], ["C", "2a", 0.1149, 0, 0.6945], ["C", "2a", 0.1285, 0.3661, 0.7166], ["C", "2a", 0.1582, 0.1929, 0.6392], ["C", "2a", 0.1695, 0.6721, 0.1122], ["C", "2a", 0.1966, 0.831, 0.0432], ["C", "2a", 0.3105, 0.186, 0.6057], ["C", "2a", 0.3423, 0.1736, 0.4886], ["C", "2a", 0.4098, 0.6594, 0.4672], ["C", "2a", 0.4049, 0.1671, 0.2537], ["C", "2a", 0.4249, 0.1863, 0.6839], ["C", "2a", 0.4379, 0.6727, 0.3511], ["C", "2a", 0.4778, 0.1631, 0.4514], ["H", "2a", 0.0476, 0.7574, 0.4405], ["H", "2a", 0.0587, 0.3715, 0.2192], ["H", "2a", 0.0561, 0.6317, 0.8649], ["H", "2a", 0.0579, 0.1139, 0.4733], ["H", "2a", 0.1093, 0.5099, 0.34], ["H", "2a", 0.0942, 0.3651, 0.4902], ["H", "2a", 0.128, 0.8845, 0.6317], ["H", "2a", 0.135, 0.1214, -0.0047], ["H", "2a", 0.1859, 0.9663, 0.768], ["H", "2a", 0.2311, 0.541, 0.1039], ["H", "2a", 0.2799, 0.8241, 0.9825], ["H", "2a", 0.2578, 0.1752, 0.4243], ["H", "2a", 0.2702, 0.6053, 0.5798], ["H", "2a", 0.3352, 0.0418, 0.2589], ["H", "2a", 0.3445, 0.301, 0.2619], ["H", "2a", 0.3506, 0.6742, 0.2889], ["H", "2a", 0.4556, 0.1652, 0.1713], ["O", "2a", 0.1833, 0.5241, 0.7013], ["O", "2a", 0.2763, 0.6473, 0.4988], ["O", "2a", 0.4857, 0.6582, 0.6604], ["I", "2a", 0.406, 0.2123, 0.8647]], "relaxed_in": "r²SCAN+rVV10", "starting_structure": "a measured one from the Crystallography Open Database"}, "ground_state": {"method": "r²SCAN+rVV10", "program": "our DFT code", "energy_above_hull_meV_per_atom": 193, "magnetic_order": "none"}, "notes_on_the_results": {"notes": ["What a shell has below the lowest energy that is counted, as in the 2s bands of N, O and F, is left out, so its count can be short. That limit may run through a band here, so the marks and centres of H 1s may depend on it.", "The remaining notes are on the crystal's structure and ground state.", "In our tests on crystals of molecules, so narrow a gap in r²SCAN+rVV10 was typically 25 to 40% narrower than HSE06's, which may itself be too narrow."]}, "run_times": {"this_property": ["Our DFT code, r²SCAN+rVV10 single point with density of states (78 atoms, 36 k-points, 240-point k-mesh for the density of states): 7.5 min on 16 vCPUs (Intel Xeon)."]}}